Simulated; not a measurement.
{"formula": "AuSn2As3", "space_group": "Cc", "property": "Seebeck coefficient against doping and temperature", "of": {"carriers": "electrons"}, "method": {"name": "Boltzmann equation at a constant relaxation time, on HSE06's bands with spin–orbit coupling, as our own script fitted them to its levels and r²SCAN's", "program": "The DFT code and BoltzTraP2 26.3.1", "known_error": "In our tests on five undoped semimetals at 300 K, it had the wrong sign in two, and missed the measured coefficients by 8 to 79 μV/K, while it gave another, Fe₂VAl, a false gap of about 1 eV. In later tests with the DFT code on ScAs and WSi₂, whose bands overlap by over 1 eV, it had the right signs, and missed their small coefficients by up to 7 μV/K. Our only test on a doped crystal whose bands overlap by over 0.1 eV in r²SCAN was Cu₃SbSe₄, which is really a semiconductor, and there it missed measured coefficients by up to 370 μV/K."}, "notes": ["BoltzTraP2 interpolated the bands from 694 k-points that symmetry leaves distinct, and misses further points near the edges by about 4 meV.", "Each mass is that of one parabolic band with as many electrons and the same conductivity or Seebeck coefficient. Those are of the electrons alone, and count the undoped crystal's own among them.", "The values without an axis are for grains of all orientations side by side. In so low a symmetry the axes are the conductivity's principal ones, which are found anew at each doping and temperature.", "While one sign of carrier conducts, the coefficient depends on how the relaxation time changes with energy, and not on its length. The second set of values has scattering in proportion to the density of states, which in doped crystals missed measurements by more, nearly always falling short, and sometimes had the wrong sign. Among undoped semimetals it had the measured sign in CoSi, NbP, NbAs, TaAs and ScAs, but on r²SCAN's bands not in Fe₂VAl.", "Doping only moves the Fermi level in the static crystal's bands, which is crude at 10²¹ per cm³. Phonon drag and polarons are left out, and whether the crystal can be so doped or so heated isn't calculated."], "caution": "Some of these results are doubtful; see the notes after them.", "structure": {"cell": {"a": 7.327, "b": 12.757, "c": 7.386, "beta": 109.32}, "sites": [["Au", "4a", 0, 0.0886, 0], ["Sn", "4a", 0.0102, 0.248, 0.5214], ["Sn", "4a", 0.0296, 0.4201, 0.021], ["As", "4a", 0.3713, 0.0828, 0.1395], ["As", "4a", 0.3955, 0.2514, 0.6383], ["As", "4a", 0.4061, 0.4266, 0.1454]], "relaxed_in": "r²SCAN+rVV10", "starting_structure": "a calculated one from the Alexandria database"}, "values": {"net_doping_per_cm3": [1e+18, 1e+19, 1e+20, 1e+21], "seebeck_coefficient_microvolt_per_K": {"300 K": [-13, -25, -70, -26], "600 K": [-36, -46, -96, -47], "900 K": [-47, -53, -96, -66]}, "seebeck_coefficient_with_scattering_by_density_of_states_microvolt_per_K": {"300 K": [-21, -26, -47, 1], "600 K": [-41, -45, -58, -1], "900 K": [-46, -48, -57, -8]}, "seebeck_coefficient_by_axis_microvolt_per_K": {"best conducting": {"300 K": [18, 6, -67, -22], "600 K": [2, -8, -78, -41], "900 K": [-9, -15, -66, -60]}, "second": {"300 K": [-74, -79, -70, -25], "600 K": [-94, -99, -110, -45], "900 K": [-95, -100, -122, -63]}, "third": {"300 K": [-25, -36, -78, -32], "600 K": [-64, -73, -113, -57], "900 K": [-82, -88, -125, -79]}}, "conductivity_over_relaxation_time_1e18_per_ohm_m_s": {"300 K": [8.7, 8.9, 18, 120], "600 K": [14, 14, 21, 110], "900 K": [20, 20, 25, 110]}, "conductivity_over_relaxation_time_by_axis_1e18_per_ohm_m_s": {"best conducting": {"300 K": [15, 14, 24, 130], "600 K": [22, 22, 28, 130], "900 K": [31, 31, 36, 130]}, "second": {"300 K": [6.5, 7.1, 18, 110], "600 K": [11, 11, 19, 110], "900 K": [16, 17, 23, 110]}, "third": {"300 K": [5.3, 5.4, 11, 100], "600 K": [8.3, 8.5, 14, 99], "900 K": [13, 13, 17, 96]}}, "undoped_seebeck_coefficient_microvolt_per_K": {"300 K": -12, "600 K": -35, "900 K": -47}, "undoped_seebeck_coefficient_with_scattering_by_density_of_states_microvolt_per_K": {"300 K": -20, "600 K": -41, "900 K": -46}, "undoped_seebeck_coefficient_by_axis_microvolt_per_K": {"best conducting": {"300 K": 20, "600 K": 3, "900 K": -8}, "second": {"300 K": -73, "600 K": -93, "900 K": -95}, "third": {"300 K": -24, "600 K": -63, "900 K": -81}}, "undoped_conductivity_over_relaxation_time_1e18_per_ohm_m_s": {"300 K": 8.7, "600 K": 14, "900 K": 20}, "undoped_conductivity_over_relaxation_time_by_axis_1e18_per_ohm_m_s": {"best conducting": {"300 K": 15, "600 K": 22, "900 K": 31}, "second": {"300 K": 6.4, "600 K": 11, "900 K": 16}, "third": {"300 K": 5.3, "600 K": 8.2, "900 K": 13}}, "undoped_carriers_of_each_sign_per_cm3": {"300 K": 2.6e+19, "600 K": 4.7e+19, "900 K": 7.8e+19}, "fermi_level_above_the_conduction_band_bottom_eV": {"300 K": [0.11, 0.12, 0.2, 0.55], "600 K": [0.11, 0.12, 0.19, 0.54], "900 K": [0.12, 0.12, 0.18, 0.52]}, "conductivity_mass_in_electron_masses": {"300 K": [0.16, 0.16, 0.16, 0.24], "600 K": [0.17, 0.17, 0.17, 0.25], "900 K": [0.18, 0.18, 0.18, 0.26]}, "seebeck_mass_in_electron_masses": {"300 K": [0.45, 0.48, 0.59, 0.85], "600 K": [0.55, 0.55, 0.59, 0.79], "900 K": [0.59, 0.6, 0.61, 0.76]}, "highest_power_factor_over_relaxation_time_1e10_W_per_m_K2_s": {"300 K": 9.5, "600 K": 27, "900 K": 52}, "doping_at_that_power_factor_per_cm3": {"300 K": 2e+20, "600 K": 3e+20, "900 K": 6e+20}, "seebeck_coefficient_at_that_power_factor_microvolt_per_K": {"300 K": -61, "600 K": -83, "900 K": -85}, "with_a_coefficient_of_at_least_100_microvolt_per_K": {"highest_power_factor_over_relaxation_time_1e10_W_per_m_K2_s": {"900 K": 49}, "doping_at_that_power_factor_per_cm3": {"900 K": 3e+20}, "seebeck_coefficient_at_that_power_factor_microvolt_per_K": {"900 K": -101}}, "overlap_of_these_bands_eV": 0.18}, "ground_state": {"method": "r²SCAN+rVV10", "program": "dft", "energy_above_hull_meV_per_atom": 58, "magnetic_order": "none"}, "notes_on_the_results": {"notes": ["The bands are r²SCAN's, corrected by a fit to HSE06's own levels at 50 k-points. Near the edges the fit misses a point that is left out of it by about 20 meV, on average.", "The bands have an overlap of 0.18 eV, against an overlap of 0.36 eV in r²SCAN with spin–orbit coupling. A narrow gap or an overlap can change much with the method, and these results with it. HSE06 was made self-consistent on a thin k-mesh, which can widen a narrow gap by about 0.05 eV.", "Within 0.3 eV of their bottom, the conduction bands have minima at a point near k = (0.35, 0.98, −0.33) (2 valleys), at a point near k = (0.07, 1, 0.02) (2 valleys, in one spin–orbit branch, 0.09 eV higher), at the zone-boundary point k = (0.5, 0.5, −0.5) (2 valleys, in one spin–orbit branch, 0.14 eV higher), at a point near k = (0, 0.2, 0) (2 valleys, in one spin–orbit branch, 0.20 eV higher) and further off at other points. Here k is in the reciprocal axes of the conventional cell. Valleys with a barrier of under 15 meV between them count as one. Where the coupling parts the spins, a valley that is named for a point may lie beside it.", "If the real crystal has a gap, even HSE06 may leave it too narrow or closed, since the structure was relaxed without one, which can move the bonds that set it.", "The undoped crystal's own electrons and holes change the coefficient by 10 μV/K or more up to 10¹⁹ per cm³ at 300 K, up to 10²⁰ at 600 K and up to 10²⁰ at 900 K, and the second set's often at heavier doping and lower temperature too. Those values hang on the overlap, and on giving electrons and holes the same relaxation time.", "The undoped values hang on the overlap, and the coefficient above all on the assumption that electrons and holes have the same relaxation time.", "The highest power factor is sought among the dopings of 10¹⁷ to 10²¹ per cm³ that give the coefficient the carriers' own sign, and leave the Fermi level within 0.5 eV of the overlap. At 300, 600 and 900 K its coefficient is under 100 μV/K in size, so the carriers' own conduction of heat would leave a poor thermoelectric."]}, "run_times": {"this_property": ["r²SCAN single point (12 atoms, 30 k-points): 29 s on 4 vCPUs (Intel Xeon).", "r²SCAN single point (12 atoms, 288 k-points): 28 s on 16 vCPUs (Intel Xeon).", "r²SCAN single point with band energies, 3 runs (12 atoms, 135 k-points): from 11 s (bands at 10 k-points) to 27 s (bands at 241 k-points) on 16 vCPUs, summing to 61 s.", "r²SCAN+SOC single point with band energies, 16 runs (12 atoms, 192 k-points): from 67 s (bands at 8 k-points) to 3.1 min (bands at 67 k-points) on 16 vCPUs (Intel Xeon), summing to 35 min.", "Gaussian-process model of a hybrid's correction to the bands, 4 runs: 5 to 6 s each on 4 vCPUs (Intel Xeon), summing to 22 s.", "HSE06+SOC single point with band energies, 6 runs (12 atoms, 18 k-points, light settings): from 2.6 min (bands at 9 k-points) to 3.7 min (bands at 6 k-points) on 32 vCPUs, summing to 20 min.", "BoltzTraP2, band interpolation and Boltzmann transport (12 atoms, 16 bands, 694 irreducible k-points): 41 s on 4 vCPUs (Intel Xeon).", "BoltzTraP2, band interpolation and search for valleys (12 atoms, 16 bands, 694 irreducible k-points): 25 s on 4 vCPUs (Intel Xeon).", "Together these used 20 vCPU-hours."]}}